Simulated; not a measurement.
{"formula": "LaGd3O4Cl4", "space_group": "Amm2", "property": "magnetic ground state among collinear orders", "method": {"name": "r²SCAN", "program": "dft", "known_error": "On compounds whose moments are Gd's in our tests, it told rightly whether a magnet has a net moment or is an antiferromagnet in 74 of 88, and gave a net moment to 14 of the 68 antiferromagnets. Its competing phases and elements may have used any of our builds. Put on one zero, their energies agreed within 0.13 meV per atom in nine of ten, but about one magnetic run in fifty ended in another state."}, "notes": ["The moments are spins alone, and a site's is that within a sphere whose radius is about 0.4 of its atom's shortest bond.", "A label such as Gd1 counts that element's sites, in the structure's order.", "The gap in r²SCAN is typically 20 to 30% too narrow, by our tests."], "caution": "Some of these results are doubtful; see the notes after them.", "structure": {"cell": {"a": 3.976, "b": 7.954, "c": 13.685}, "sites": [["La", "2a", 0, 0, 0], ["Gd", "2a", 0, 0, 0.4911], ["Gd", "4e", 0.5, 0.2499, 0.8249], ["O", "2b", 0.5, 0, 0.408], ["O", "2b", 0.5, 0, 0.9073], ["O", "4d", 0, 0.2454, 0.4075], ["Cl", "2a", 0, 0, 0.2262], ["Cl", "2a", 0, 0, 0.7268], ["Cl", "4e", 0.5, 0.2415, 0.5949]], "relaxed_in": "r²SCAN", "starting_structure": "a calculated one from the Materials Project"}, "values": {"magnetic_order": "ferrimagnetic", "kind_of_order_is_decided_in_this_method": false, "net_moment_μB_per_formula_unit": 7.0, "magnetisation_T": 0.38, "site_moments_μB": {"Gd1": -6.85, "Gd2": 6.86}, "list_of_orders": [{"order": "spins opposed in all of the Gd1–Gd2 pairs at 3.62 Å, none at 5.36 Å and all of the Gd2–Gd2 pairs at 6.84 Å", "energy_meV_per_magnetic_atom": -3.0}, {"order": "the ground state's order (spins opposed in all of the Gd1–Gd2 pairs at 3.62 Å, all at 5.36 Å and none of the Gd2–Gd2 pairs at 6.84 Å)", "energy_meV_per_magnetic_atom": -2.9}, {"order": "spins opposed in half of the Gd1–Gd2 pairs at 3.62 Å, half at 5.36 Å and none of the Gd2–Gd2 pairs at 6.84 Å", "energy_meV_per_magnetic_atom": -2.3}, {"order": "parallel spins", "energy_meV_per_magnetic_atom": 0}]}, "ground_state": {"method": "r²SCAN", "program": "dft", "energy_above_hull_meV_per_atom": 8}, "notes_on_the_results": {"notes": ["By their coarse meshes of k-points, the list's energies can be several meV off.", "The magnetic order is undecided, since the lowest states are too close to rank with confidence. One of them has opposed spins and no net moment, and the values are for another. Spins are opposed in all of the Gd1–Gd2 pairs at 3.62 Å and in none of the Gd1–Gd1 pairs at 3.98 Å.", "No state is clearly lower than this one, of those found from 12 collinear starts. The list's distances and energies, per Gd, are from rougher runs with fewer k-points, on the structure relaxed from parallel spins. With the full k-points, and relaxed only where that promised a gain, this state lies 2.9 meV per Gd below parallel spins. Relaxing this order promised next to no gain, so its structure is the one to which the parallel start relaxed. The list leaves out further states, from −2.3 up."]}}